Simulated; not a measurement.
{"material": "CoAl(110) on Ta-ended TaB₂(0001) (aluminium diboride structure)", "family": "metal films on borides", "design": {"metal": "CoAl(110)", "substrate": "TaB2(0001):Ta"}, "interface": "CoAl(110) on Ta-ended TaB₂(0001) (aluminium diboride structure)", "metal_structure": "caesium chloride", "model": "A clean film on a clean face, at 0 K. It is strained to a common cell with at least six of its atoms to a layer, and never to a smaller one or a multiple of that, even where the two lattices match, so it usually meets the face at many different sites. The work of adhesion is the work to part them, or twice the metal's surface energy if that is less. The contact angle follows from it by the Young–Dupré equation.", "method": "r²SCAN+rVV10 with PAW at 450 eV, in the DFT code. The learned potential PET-MAD searched for the face's reconstruction and the film's placing, and DFT relaxed the lowest that it found, with the ceramic's lower half held and the film's outer layers rigid. There is no dipole correction. Each material's crystal and surface energy, and an insulator's band edges, were calculated once beforehand, and aren't among this design's timed runs.", "check_against_measurements": {"summary": "The work of adhesion was compared with published wetting, mostly read at second hand (Samsonov 1973, Passerone 2006 and 2007, and others). Nearly all is of liquid drops, whose works were divided by 0.78, the median ratio of the liquids' measured tensions to the calculated surface energies. On 18 pairs, changes were 1.21 J/m² off, against 1.36 for predicting none. All 18 were calculated to wet fully, though 13 were measured at over 90°, perhaps on oxidised faces. Each value is then twice the metal's surface energy, whatever the substrate. With one disputed pair, Cu on TiB₂, the method is no better than predicting no change. The height is unchecked. Those pairs are all on TiB₂, ZrB₂ and HfB₂, so the other borides are unchecked, as are films of Sb, Bi and compounds.", "properties": {"work of adhesion": {"bar": "missed, with an error in a change of 1.21 J/m² where at most 0.45 was allowed, and 55% of signs right where 80% were needed", "least_change_taken_as_resolved": "1.3 J/m²"}}}, "warnings": ["The film is perfectly ordered, and none of its elements is let gather at a face. Its contact angle is only formal."], "work_of_adhesion_J_per_m2": 5.04, "work_to_part_J_per_m2": 5.04, "work_to_part_before_sides_relax_J_per_m2": 5.49, "work_to_part_by_PET_MAD_J_per_m2": 4.27, "given_back_as_sides_relax_J_per_m2": {"film": 0.24, "ceramic": 0.2}, "contact_angle_degrees": 27, "metal_surface_energy_J_per_m2": 2.67, "ceramic_surface_energy_mean_of_both_faces_J_per_m2": 2.98, "first_layer_above_highest_ceramic_atom_angstrom": 2.11, "first_layer_to_nearest_ceramic_atom": {"Al–B": {"least_angstrom": 3.92, "mean_angstrom": 3.94, "film_atoms": 6, "film_atoms_near_the_least": 6, "near_means_within_angstrom": 0.35}, "Al–Ta": {"least_angstrom": 2.74, "mean_angstrom": 2.76, "film_atoms": 6, "film_atoms_near_the_least": 6, "near_means_within_angstrom": 0.35}, "Co–B": {"least_angstrom": 3.88, "mean_angstrom": 4.05, "film_atoms": 6, "film_atoms_near_the_least": 5, "near_means_within_angstrom": 0.35}, "Co–Ta": {"least_angstrom": 2.32, "mean_angstrom": 2.45, "film_atoms": 6, "film_atoms_near_the_least": 5, "near_means_within_angstrom": 0.35}}, "in_the_top_angstrom_of_a_cell_of_the_bare_face": "1 Ta", "area_angstrom2": 66.0, "film_principal_strains": [0.0326, -0.0515], "angle_as_laid_between_film_shortest_in_plane_bond_and_face_shortest_repeat_degrees": 27.0, "k_mesh": [5, 2, 1], "crystals": ["CoAl is indexed in Pm-3m, with a = 2.818 Å, as DFT relaxed it. It started from the Materials Project's entry mp-284, which PET-MAD relaxed first."], "structure_relaxed_by_PET_MAD": {"cell_angstrom": [[-0.0, 5.346, 0.0], [-12.345, 0.0, 0.0], [0.0, 0.0, 27.506]], "elements": ["B", "B", "B", "B", "B", "B", "B", "B", "B", "B", "B", "B", "B", "B", "B", "B", "Ta", "Ta", "Ta", "Ta", "Ta", "Ta", "Ta", "Ta", "B", "B", "B", "B", "B", "B", "B", "B", "B", "B", "B", "B", "B", "B", "B", "B", "Ta", "Ta", "Ta", "Ta", "Ta", "Ta", "Ta", "Ta", "B", "B", "B", "B", "B", "B", "B", "B", "B", "B", "B", "B", "B", "B", "B", "B", "Ta", "Ta", "Ta", "Ta", "Ta", "Ta", "Ta", "Ta", "Al", "Al", "Al", "Al", "Al", "Al", "Co", "Co", "Co", "Co", "Co", "Co", "Al", "Al", "Al", "Al", "Al", "Al", "Co", "Co", "Co", "Co", "Co", "Co", "Al", "Al", "Al", "Al", "Al", "Al", "Co", "Co", "Co", "Co", "Co", "Co", "Al", "Al", "Al", "Al", "Al", "Al", "Co", "Co", "Co", "Co", "Co", "Co"], "positions_angstrom": [[-9.259, 1.782, 5.5], [-10.802, 4.455, 5.5], [-6.173, 1.782, 5.5], [-7.716, 4.455, 5.5], [-3.087, 1.782, 5.5], [-4.63, 4.455, 5.5], [-0.0, 1.782, 5.5], [-1.544, 4.455, 5.5], [-7.715, 0.891, 5.5], [-9.258, 3.563, 5.5], [-4.629, 0.891, 5.5], [-6.172, 3.563, 5.5], [-1.543, 0.891, 5.5], [-3.086, 3.563, 5.5], [-10.802, 0.891, 5.5], [-12.345, 3.563, 5.5], [-9.259, 5.345, 7.149], [-10.802, 2.673, 7.149], [-6.172, 5.345, 7.149], [-7.716, 2.673, 7.149], [-3.086, 5.345, 7.149], [-4.629, 2.673, 7.149], [-0.0, 5.345, 7.149], [-1.543, 2.673, 7.149], [-9.259, 1.782, 8.772], [-10.802, 4.455, 8.772], [-6.172, 1.782, 8.772], [-7.716, 4.455, 8.772], [-3.086, 1.782, 8.772], [-4.629, 4.455, 8.772], [-0.0, 1.782, 8.772], [-1.543, 4.455, 8.772], [-7.716, 0.891, 8.772], [-9.259, 3.564, 8.772], [-4.629, 0.891, 8.772], [-6.172, 3.564, 8.772], [-1.543, 0.891, 8.772], [-3.086, 3.564, 8.772], [-10.802, 0.891, 8.772], [-0.0, 3.564, 8.772], [-9.255, -0.0, 10.413], [-10.801, 2.673, 10.419], [-6.168, 0.0, 10.436], [-7.71, 2.673, 10.429], [-3.09, 0.0, 10.436], [-4.629, 2.673, 10.409], [-0.003, -0.0, 10.413], [-1.548, 2.673, 10.429], [-9.254, 1.778, 12.076], [-10.802, 4.457, 12.053], [-6.162, 1.79, 12.097], [-7.724, 4.46, 12.095], [-3.098, 1.79, 12.097], [-4.63, 4.443, 12.105], [-0.005, 1.779, 12.076], [-1.536, 4.459, 12.093], [-7.725, 0.889, 12.094], [-9.254, 3.57, 12.076], [-4.63, 0.905, 12.104], [-6.162, 3.56, 12.099], [-1.535, 0.889, 12.094], [-3.098, 3.56, 12.098], [-10.802, 0.892, 12.055], [-12.351, 3.57, 12.076], [-9.315, 0.0, 13.698], [-10.802, 2.676, 13.582], [-6.174, 0.004, 13.624], [-7.725, 2.673, 13.644], [-3.084, 0.002, 13.622], [-4.626, 2.674, 13.835], [0.057, 0.0, 13.696], [-1.534, 2.674, 13.645], [-10.809, 6.645, 15.946], [-6.653, 6.728, 15.974], [-14.968, 6.729, 15.971], [-10.808, 4.065, 15.943], [-6.655, 3.982, 15.975], [-14.966, 3.981, 15.973], [-12.994, 5.357, 15.97], [-8.626, 5.357, 15.98], [-4.638, 5.355, 15.853], [-12.811, 8.029, 15.858], [-8.803, 8.03, 15.854], [-4.639, 8.028, 16.22], [-12.868, 6.704, 17.97], [-8.752, 6.705, 17.972], [-4.637, 6.652, 18.04], [-12.867, 4.008, 17.969], [-8.753, 4.007, 17.971], [-4.637, 4.06, 18.04], [-10.809, 5.356, 17.999], [-6.7, 5.356, 18.021], [-14.919, 5.356, 18.02], [-10.81, 8.029, 18.0], [-6.694, 8.028, 18.029], [-14.925, 8.028, 18.028], [-10.809, 6.692, 20.013], [-6.694, 6.692, 20.013], [-14.924, 6.692, 20.013], [-10.809, 4.019, 20.013], [-6.694, 4.019, 20.013], [-14.924, 4.019, 20.013], [-12.866, 5.355, 20.013], [-8.751, 5.355, 20.013], [-4.636, 5.355, 20.013], [-12.866, 8.028, 20.013], [-8.751, 8.028, 20.013], [-4.636, 8.028, 20.013], [-12.866, 6.692, 22.006], [-8.751, 6.692, 22.006], [-4.636, 6.692, 22.006], [-12.866, 4.019, 22.006], [-8.751, 4.019, 22.006], [-4.636, 4.019, 22.006], [-10.809, 5.355, 22.006], [-6.694, 5.355, 22.006], [-14.924, 5.355, 22.006], [-10.809, 8.028, 22.006], [-6.694, 8.028, 22.006], [-14.924, 8.028, 22.006]]}, "structure_relaxed_by_DFT": {"cell_angstrom": [[-0.0, 5.346, 0.0], [-12.345, 0.0, 0.0], [0.0, 0.0, 27.506]], "elements": ["B", "B", "B", "B", "B", "B", "B", "B", "B", "B", "B", "B", "B", "B", "B", "B", "Ta", "Ta", "Ta", "Ta", "Ta", "Ta", "Ta", "Ta", "B", "B", "B", "B", "B", "B", "B", "B", "B", "B", "B", "B", "B", "B", "B", "B", "Ta", "Ta", "Ta", "Ta", "Ta", "Ta", "Ta", "Ta", "B", "B", "B", "B", "B", "B", "B", "B", "B", "B", "B", "B", "B", "B", "B", "B", "Ta", "Ta", "Ta", "Ta", "Ta", "Ta", "Ta", "Ta", "Al", "Al", "Al", "Al", "Al", "Al", "Co", "Co", "Co", "Co", "Co", "Co", "Al", "Al", "Al", "Al", "Al", "Al", "Co", "Co", "Co", "Co", "Co", "Co", "Al", "Al", "Al", "Al", "Al", "Al", "Co", "Co", "Co", "Co", "Co", "Co", "Al", "Al", "Al", "Al", "Al", "Al", "Co", "Co", "Co", "Co", "Co", "Co"], "positions_angstrom": [[-9.259, 1.782, 5.5], [-10.802, 4.455, 5.5], [-6.173, 1.782, 5.5], [-7.716, 4.455, 5.5], [-3.087, 1.782, 5.5], [-4.63, 4.455, 5.5], [-0.0, 1.782, 5.5], [-1.544, 4.455, 5.5], [-7.715, 0.891, 5.5], [-9.258, 3.563, 5.5], [-4.629, 0.891, 5.5], [-6.172, 3.563, 5.5], [-1.543, 0.891, 5.5], [-3.086, 3.563, 5.5], [-10.802, 0.891, 5.5], [-12.345, 3.563, 5.5], [-9.259, 5.345, 7.149], [-10.802, 2.673, 7.149], [-6.172, 5.345, 7.149], [-7.716, 2.673, 7.149], [-3.086, 5.345, 7.149], [-4.629, 2.673, 7.149], [0.0, 5.345, 7.149], [-1.543, 2.673, 7.149], [-9.259, 1.782, 8.772], [-10.802, 4.455, 8.772], [-6.172, 1.782, 8.772], [-7.716, 4.455, 8.772], [-3.086, 1.782, 8.772], [-4.629, 4.455, 8.772], [0.0, 1.782, 8.772], [-1.543, 4.455, 8.772], [-7.716, 0.891, 8.772], [-9.259, 3.564, 8.772], [-4.629, 0.891, 8.772], [-6.172, 3.564, 8.772], [-1.543, 0.891, 8.772], [-3.086, 3.564, 8.772], [-10.802, 0.891, 8.772], [0.0, 3.564, 8.772], [-9.259, 0.0, 10.404], [-10.802, 2.673, 10.417], [-6.169, 0.0, 10.42], [-7.717, 2.673, 10.406], [-3.09, 0.0, 10.42], [-4.63, 2.673, 10.408], [0.0, 0.0, 10.403], [-1.542, 2.673, 10.406], [-9.252, 1.776, 12.081], [-10.802, 4.461, 12.053], [-6.165, 1.789, 12.087], [-7.72, 4.456, 12.092], [-3.094, 1.789, 12.086], [-4.63, 4.445, 12.096], [-0.007, 1.776, 12.081], [-1.539, 4.456, 12.092], [-7.72, 0.891, 12.092], [-9.251, 3.571, 12.081], [-4.63, 0.902, 12.096], [-6.165, 3.558, 12.087], [-1.539, 0.891, 12.092], [-3.094, 3.558, 12.086], [-10.802, 0.886, 12.054], [-12.353, 3.571, 12.081], [-9.318, 0.0, 13.724], [-10.802, 2.675, 13.584], [-6.172, 0.002, 13.616], [-7.713, 2.674, 13.658], [-3.087, 0.002, 13.615], [-4.627, 2.673, 13.85], [0.058, 0.0, 13.722], [-1.547, 2.674, 13.658], [-10.807, 6.647, 15.955], [-6.652, 6.719, 15.978], [-14.965, 6.72, 15.977], [-10.807, 4.058, 15.954], [-6.655, 3.986, 15.979], [-14.962, 3.985, 15.978], [-12.978, 5.355, 15.98], [-8.638, 5.355, 15.983], [-4.636, 5.352, 15.869], [-12.821, 8.027, 15.863], [-8.793, 8.027, 15.862], [-4.637, 8.028, 16.17], [-12.866, 6.7, 17.978], [-8.751, 6.7, 17.979], [-4.636, 6.662, 18.032], [-12.866, 4.008, 17.977], [-8.751, 4.008, 17.978], [-4.636, 4.047, 18.032], [-10.809, 5.354, 17.989], [-6.689, 5.354, 18.009], [-14.927, 5.354, 18.009], [-10.808, 8.027, 17.991], [-6.703, 8.027, 18.019], [-14.914, 8.027, 18.019], [-10.808, 6.691, 20.015], [-6.694, 6.691, 20.015], [-14.924, 6.691, 20.015], [-10.808, 4.018, 20.015], [-6.694, 4.018, 20.015], [-14.924, 4.018, 20.015], [-12.866, 5.354, 20.015], [-8.751, 5.354, 20.015], [-4.636, 5.354, 20.015], [-12.866, 8.027, 20.015], [-8.751, 8.027, 20.015], [-4.636, 8.027, 20.015], [-12.866, 6.691, 22.007], [-8.751, 6.691, 22.007], [-4.636, 6.691, 22.007], [-12.866, 4.018, 22.007], [-8.751, 4.018, 22.007], [-4.636, 4.018, 22.007], [-10.808, 5.354, 22.007], [-6.694, 5.354, 22.007], [-14.924, 5.354, 22.007], [-10.808, 8.027, 22.007], [-6.694, 8.027, 22.007], [-14.924, 8.027, 22.007]]}, "notes_on_the_results": {"warnings": ["The ceramic's top, from which the height is taken, is at its highest Ta, and 0.25 Å above the bare face's. Of the atoms in its outer 1 Å, 3 of 8 Ta have risen by 0.12 to 0.25 Å. The rest have kept their heights within 0.1 Å."]}, "run_times": ["search of a film's placings with PET-MAD (120 atoms): 73 s on 16 vCPUs (AMD EPYC).", "r²SCAN+rVV10 relaxation of a slab, 5 runs (48 to 120 atoms): 30 to 185 s each on 16 vCPUs (AMD EPYC, Intel Xeon)."]}